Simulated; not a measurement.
{"formula": "MgSe", "space_group": "Fm-3m", "property": "point defect", "of": {"defect": "N on Se's site"}, "method": {"name": "HSE06 supercell at one k-point, with the atoms held where r²SCAN left them after a search in PBEsol, and corrected for its size", "program": "VASP 6.6.1, with our DFT code for the band gap and the permittivities, and pydefect 0.10.1 for the correction", "known_error": "Only two deep acceptors' levels were checked, which were 0.06 and 0.13 eV deeper than measured; it binds localised holes less deeply than our study in r²SCAN, by up to 2 eV in the widest gaps."}, "notes": ["Charges from +1 to −1 were calculated, in a supercell of 54 atoms whose images lie 11.6 Å apart. There, at one mean-value k-point, away from Γ, VASP relaxed eight defect structures with PBEsol, and then, with r²SCAN, the best at each charge that the defect held. A relaxation stops, often at its first step in the second functional, once it is predicted to gain under 4 meV more in the first or 8 meV in the second, and that gain is counted. One that runs out of steps may have up to 50 meV left. The size correction (after Kumagai and Oba) uses a static permittivity of 17.2.", "Only the nearest neighbours are listed, so longer bonds may be left out.", "The remaining notes are on the crystal's structure and ground state.", "A real form can lie above another if it is made at high pressure or temperature. DFT can also misrank two forms, as r²SCAN puts rutile above anatase, and hcp Co above bcc.", "The gap in r²SCAN is typically 20 to 30% too narrow, by our tests."], "caution": "Some of these results are doubtful; see the notes after them.", "structure": {"cell": {"a": 5.473}, "sites": [["Mg", "4a", 0, 0, 0], ["Se", "4b", 0.5, 0.5, 0.5]], "relaxed_in": "r²SCAN", "starting_structure": "a measured one from the Crystallography Open Database"}, "values": {"host_band_gap_eV": 2.66, "stable_charges": null, "transition_levels": [{"charges": "+1/-1", "above_valence_band_eV": null, "below_conduction_band_eV": null}]}, "ground_state": {"method": "r²SCAN", "program": "our DFT code", "energy_above_hull_meV_per_atom": 11, "magnetic_order": "none"}, "notes_on_the_results": {"notes": ["VASP then ran HSE06 on three of the defect's structures and on the perfect cell, with the atoms held. Those are the states that were stable in r²SCAN or might become so, and the hybrid hasn't tested any other charge. The valence-band top is the perfect cell's highest level, moved by r²SCAN's step from its k-point to the true top, and the gap of 2.7 eV is HSE06's by our DFT code.", "As the Fermi level rises through the gap, the defect's charge seems to go from +1 to −1. (+1/−1) isn't settled: at a charge of 0, the study in r²SCAN, with self-interaction taken out, traps its hole, and the hybrid binds it less than that study does, and by under 0.6 eV if at all, on a structure from that study. Whatever that state's energy, the charges +1 and −1 cross 0.27 eV above the valence-band top and 2.39 eV below the conduction-band bottom, so the acceptor level is at least that deep. The charge of +1 may not be stable at all, since the state at a charge of 0 may lie lower.", "Counting from the valence-band top, the study from r²SCAN's energies, in the same gap, has (0/−1) at 0.51 eV. That study's energy at a charge of 0 isn't plain r²SCAN's, whose self-interaction tends to spread a carrier. The trapped hole's energy is taken from its orbital, as calculated in the same structure without that carrier.", "At a charge of −1, it has 6 Mg at 2.27 Å, where Se had 6 Mg at 2.74 Å. At a charge of +1, it has 1 Se at 2.07 Å and 4 Mg at 2.16 to 2.28 Å, where Se had 6 Mg at 2.74 Å (of which 2 Mg are now 4.02 Å away), and lies 1.2 Å off the site, and 2 Mg atoms have moved 0.7 Å towards the defect's site.", "With self-interaction taken out, the study in r²SCAN traps a hole 0.51 eV from the valence-band top, at a charge of 0. Methods can differ by half an eV or more on such a carrier, even on one structure.", "These further numbers aren't settled. A state at a charge of 0 isn't counted, since a carrier is bound less than in r²SCAN with its self-interaction taken out. If it is counted, then by HSE06's own states, at +1, 0 and −1, the metastable (0/−1) lies 0.21 eV above the valence-band top. The energy of so spread a hole depends on the cell. At its one k-point, the perfect crystal's highest filled level lies 0.04 eV below the valence-band top, and the hole gains up to 0.12 eV by exchange with itself.", "No starting structure put a second hole into the first one's distortion, so a state with two may lie lower than any here, which would deepen its level or add one.", "HSE06 often makes so wide a gap too narrow, by a few tenths of an eV or, in the widest, by over 2 eV, so levels may lie further from one edge or both than is given, and one just inside the true gap may be missed.", "The remaining notes are on the crystal's structure and ground state.", "The crystal lies 11 meV per atom above another structure of this formula, one from the Materials Project in space group P6_3mc."]}, "run_times": {"this_property": ["Our DFT code, r²SCAN single point (2 atoms, 6×6×6 k-mesh): 4 s on 4 vCPUs (AMD EPYC).", "Our DFT code, HSE06 single point with band energies (2 atoms, 6×6×6 k-mesh, bands at 1 k-point): 6 s on 16 vCPUs (AMD EPYC).", "Our DFT code, r²SCAN single point with band energies (2 atoms, 432 k-points, bands at 4 k-points): 6 s on 4 vCPUs (AMD EPYC).", "Our DFT code, r²SCAN DFPT Γ-point phonons, permittivity and Born charges with their ground state (2 atoms, 6×6×6 k-mesh, further k-points of its own for the field's response): 9 s on 4 vCPUs (Intel Xeon).", "pydefect, finite-size charge corrections, 16 runs: 2 to 3 s each on 4 vCPUs (AMD EPYC), summing to 43 s.", "Its runs, timed or not, include those on the perfect crystal, and the semilocal search for the defect's structures."]}}